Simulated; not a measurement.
{"formula": "PdF4", "space_group": "Fdd2", "property": "elastic stiffness", "method": {"name": "r²SCAN, from the stresses under strains of about 1% with the atoms relaxed, at 0 K", "program": "dft", "known_error": "In our tests of r²SCAN on semiconductors and insulators without moments, the bulk modulus was typically 6% from the measured one (167 crystals), and the shear modulus 4%, mostly too high (57)."}, "notes": ["The constants are the independent ones, in Voigt's notation, with x along a and y in the plane of a and b.", "The first three moduli are a polycrystal's, as Hill's means of Reuss's and Voigt's bounds, and they give the sound speeds and the Debye temperature. The hydrostatic bulk modulus is a single crystal's, in the limit of zero pressure. The minimum conductivity is Cahill's estimate of what vibrations alone would carry in the same solid fully disordered, at high temperature, and isn't the crystal's.", "An elastically stable crystal can still have unstable vibrations.", "The remaining notes are on the crystal's structure and ground state.", "In our tests on compounds of Rh, Ir, Pd, Pt or Au with oxygen or a halogen, the gap in r²SCAN was typically 30 to 50% narrower than HSE06's, which may itself be too wide."], "caution": "Some of these results are doubtful; see the notes after them.", "values": {"bulk_modulus_GPa": 39.7, "shear_modulus_GPa": 21.3, "young_modulus_GPa": 54.2, "poisson_ratio": 0.27, "elastically_stable": true, "elastic_constants_GPa": {"C11": 74.5, "C12": 51.2, "C13": 22.3, "C22": 95.8, "C23": 32.4, "C33": 36.0, "C44": 23.6, "C55": 19.2, "C66": 41.7}, "density_g_per_cm3": 4.84, "hydrostatic_bulk_modulus_GPa": 32.9, "bulk_modulus_bounds_GPa": [32.9, 46.5], "shear_modulus_bounds_GPa": [19.0, 23.6], "universal_anisotropy_index": 1.6, "bulk_over_shear_modulus": 1.86, "young_moduli_along_x_y_z_GPa": [46.1, 50.7, 24.5], "linear_compressibilities_along_x_y_z_per_TPa": [7.23, -1.88, 25.0], "longitudinal_sound_speed_km_per_s": 3.75, "transverse_sound_speed_km_per_s": 2.1, "mean_sound_speed_km_per_s": 2.33, "debye_temperature_K": 299, "minimum_lattice_thermal_conductivity_W_per_m_K": 0.82}, "structure": {"cell": {"a": 9.159, "b": 9.426, "c": 5.793}, "sites": [["Pd", "8a", 0, 0, 0], ["F", "16b", 0.1132, 0.0894, 0.7807], ["F", "16b", 0.1144, 0.0915, 0.2589]], "relaxed_in": "r²SCAN", "starting_structure": "a calculated one from the Materials Project"}, "ground_state": {"method": "r²SCAN", "program": "dft", "energy_above_hull_meV_per_atom": 0, "magnetic_order": "none"}, "notes_on_the_results": {"notes": ["The crystal is so anisotropic that its polycrystal's bulk modulus, and what follows from that, is only a rough guide.", "The remaining notes are on the crystal's structure and ground state.", "The crystal's relaxation began in space group Cc with 10 atoms in the primitive cell, and ended within 0.03 Å of the higher symmetry of space group Fdd2."]}, "run_times": {"this_property": ["r²SCAN relaxation in a fixed cell for the elastic constants, 6 runs (10 atoms, 189 k-points): from 10 s (4 steps) to 16 s (5 steps) on 16 vCPUs (AMD EPYC), summing to 83 s.", "r²SCAN relaxation in a fixed cell for the elastic constants (10 atoms, 189 k-points, 1 step): 14 s on 4 vCPUs (AMD EPYC).", "Together these used 23 vCPU-minutes."]}}